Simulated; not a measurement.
{"formula": "Be2TeSe", "space_group": "P-4m2", "property": "band gap under pressure", "method": {"name": "r²SCAN, from cells of slightly less and more volume with the shape and atoms relaxed, at 0 K", "program": "dft", "known_error": "In our tests of r²SCAN on nine mostly stiff crystals without moments, the gap's dE/d ln V was on average 1.0 eV from the measured one and its dE/dP 7 meV per GPa, though a soft crystal's error per GPa can be many times that."}, "notes": ["The slopes leave out spin–orbit coupling, which can change them.", "The remaining notes are on the crystal's structure and ground state.", "The gap in r²SCAN is typically 20 to 30% too narrow, by our tests.", "With spin–orbit coupling a gap in r²SCAN is usually too narrow, so it needn't be nearer the real one than the gap without."], "values": {"gap_slope_with_pressure_meV_per_GPa": -29.5, "gap_slope_with_log_volume_eV": 2.0, "least_direct_gap_slope_with_log_volume_eV": 2.0, "hydrostatic_bulk_modulus_GPa": 67.7}, "structure": {"cell": {"a": 3.834, "c": 5.407}, "sites": [["Be", "2g", 0, 0.5, 0.2705], ["Te", "1a", 0, 0, 0], ["Se", "1c", 0.5, 0.5, 0.5]], "relaxed_in": "r²SCAN", "starting_structure": "a calculated one from the Open Quantum Materials Database"}, "ground_state": {"method": "r²SCAN", "program": "dft", "energy_above_hull_meV_per_atom": 42, "band_gap_eV": 2.29, "band_gap_with_spin_orbit_eV": 2.04, "magnetic_order": "none"}, "notes_on_the_results": {"notes": ["With 2% less and more volume (steps of 0.02 in ln V), and the shape and atoms relaxed, the pressure changes by +1.41 and −1.30 GPa, which is a bulk modulus of 67.7 GPa. Each 1% of volume changes a by 0.34% and c by 0.33%.", "The r²SCAN gap changes by −41 meV when squeezed and by +38 meV when stretched, so dE/d ln V is 2.00 eV and dE/dP is −29.5 meV per GPa.", "The gap stays direct, so the least direct gap has nearly the same slope."]}, "run_times": {"this_property": ["r²SCAN relaxation in a fixed cell, 5 runs (4 atoms, 490 k-points): from 5 s (1 step) to 13 s (2 steps) on 4 vCPUs (AMD EPYC), summing to 47 s.", "r²SCAN single point with band energies, 3 runs (4 atoms, 108 k-points): from 5 s to 6 s (both of those: bands at 45 k-points) on 4 vCPUs (AMD EPYC), summing to 17 s.", "Together these used 4.3 vCPU-minutes."]}}